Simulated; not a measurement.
{"guest": "Ag", "face": "TiSi(210)", "about": "Ag in place of Si, from the face inwards. That bears on whether it gathers at the face of a growing film of TiSi, or is buried in it. The face was cut from the crystal with a = 6.52, b = 3.63, c = 4.99 Å, with Si and Ti outermost.", "method": "Plane-wave PAW DFT in VASP 6.6.1, with its usual datasets at 450 eV. rev-vdW-DF2 made the structures, from the proposals of the learned potential PET-MAD. RPBE, BEEF-vdW and r²SCAN+rVV10 are single points on those, with all lengths scaled to each one's own lattice. The face is an ideal one, in a small cell with no other defect, and energies are electronic unless they say otherwise. The slab is Ti40Si40, 10.6 Å thick with its lowest 24 atoms held, in a cell of 0.97 nm² by 24 Å. Its k-mesh is 2×2 shifted for structures and 3×4 shifted for energies, which are extrapolated from a Gaussian smearing of 0.2 eV, and have a dipole correction. The slab's runs have no spin, and each state was tested for a magnet from one start in rev-vdW-DF2. Against rev-vdW-DF2's, lengths are +1.0% in RPBE, +0.1% in BEEF-vdW, -0.2% in r²SCAN+rVV10. The guest is counted from solid Ag, and the atom that it replaces from solid Si, which needn't be in equilibrium with this compound.", "search": "One Si atom was replaced in each of 4 of its planes. At each site, PET-MAD relaxed 32 starts up to 1.5 Å off the site, and DFT the lowest one or two that stayed within 2.4 Å of it and left the other atoms on theirs. Any structure in which whole planes of the film had slid was set aside, even if lower, since these values are for the unfaulted film. The guest may be lower between the atoms, on top of the face, or where a neighbour has filled the site, none of which is sought here, and nor is any barrier.", "known_errors": ["Our check against measurements, mostly quoted ones, had only lone atoms in pure metals, with no halogen and only two on a lattice site. It added the interstitials' zero-point energies. For the deepest H's energy against the enthalpy of solution in the bulk, in 14 cases (H), rev-vdW-DF2 was off by a mean 0.11 eV (24% of their mean size), and by 21% in the changes between them, which met our mark. The first figure is 42% in RPBE, 52% in BEEF-vdW and 23% in r²SCAN+rVV10. For the face's state against the deepest, beside the enthalpy of segregation, in 15 cases (C, S, Si and H), rev-vdW-DF2 was off by a mean 0.29 eV (23% of their mean size), and by 56% in the changes between them, which missed our mark. The first figure is 25% in RPBE, 25% in BEEF-vdW and 30% in r²SCAN+rVV10. Those on a lattice site were off by 0.70 eV (50%) and 0.75 eV (79%), against measurements that we had marked beforehand as weak.", "In random samples, the differences between a case's states and tops moved by a mean 0.01 eV (1% of their mean size) and at most 0.10 eV, in 174 cases, with two more k-points each way in rev-vdW-DF2. Lone atoms' formation energies then moved by a mean 0.01 eV (1% of their mean size) and at most 0.14 eV, in 171 cases. The Bader charges' grid wasn't tested.", "Our DFT code, a second code with its own datasets, differed on the energies between states and tops by a mean 0.02 eV (1% of their mean size) and at most 0.14 eV, in 122 cases, and in r²SCAN+rVV10 by a mean 0.02 eV (1% of their mean size) and at most 0.15 eV, in 122 cases. It didn't repeat the formation energies.", "On lattice sites, a larger slab moved those differences in rev-vdW-DF2 by a mean 0.11 eV (13% of their mean size) and at most 0.53 eV, in 18 cases, and the formation energies by a mean 0.09 eV (5% of their mean size) and at most 0.59 eV, in 20 cases.", "Between the atoms, a larger slab moved those differences in rev-vdW-DF2 by a mean 0.08 eV (4% of their mean size) and at most 0.37 eV, in 9 cases, and the formation energies by a mean 0.05 eV (4% of their mean size) and at most 0.20 eV, in 9 cases.", "With three times the starts, on the same potential, 1 of 119 states and 1 of 15 tops were new or over 0.05 eV lower."], "sites": [{"site_under_the_outermost_atoms_Å": 0.0, "the_guest_lies": "in the site", "formation_energy_eV": {"rev-vdW-DF2": 2.07, "RPBE": 1.96, "BEEF-vdW": 2.04, "r²SCAN+rVV10": 2.38, "range": "0.42 eV, 20% of their mean size", "signs": "agree"}, "energy_over_that_at_5.0_Å_eV": {"rev-vdW-DF2": -0.36, "RPBE": -0.5, "BEEF-vdW": -0.69, "r²SCAN+rVV10": -0.24, "range": "0.45 eV, 101% of their mean size", "signs": "agree"}, "in_rev-vdW-DF2": {"move_off_the_site_Å": 0.38, "height_over_the_clean_face's_outermost_atoms_Å": 0.37, "nearest_neighbours_Å": {"Si": [2.55], "Ti": [2.71, 2.82, 2.83, 2.94, 3.03]}, "bader_charge_e": -0.8, "largest_move_of_a_film_atom_Å": 0.13, "it_and_its_neighbours_Å": "Ag 0.00 0.00 0.37; Si 0.98 2.08 -0.73; Ti -2.35 -1.11 -0.42; Ti 0.66 -2.46 -0.85; Ti 2.71 0.07 -0.45; Ti -1.62 2.11 -0.87; Ti 0.11 0.13 -2.65"}}, {"site_under_the_outermost_atoms_Å": 0.7, "the_guest_lies": "in the site", "formation_energy_eV": {"rev-vdW-DF2": 2.34, "RPBE": 2.36, "BEEF-vdW": 2.56, "r²SCAN+rVV10": 2.58, "range": "0.24 eV, 10% of their mean size", "signs": "agree"}, "energy_over_that_at_5.0_Å_eV": {"rev-vdW-DF2": -0.1, "RPBE": -0.1, "BEEF-vdW": -0.17, "r²SCAN+rVV10": -0.04, "range": "0.13 eV, 127% of their mean size", "signs": "agree"}, "in_rev-vdW-DF2": {"move_off_the_site_Å": 0.09, "height_over_the_clean_face's_outermost_atoms_Å": -0.59, "nearest_neighbours_Å": {"Si": [2.46, 2.58], "Ti": [2.58, 2.65, 2.69, 2.69, 2.86, 2.99]}, "bader_charge_e": -1.12, "largest_move_of_a_film_atom_Å": 0.11, "it_and_its_neighbours_Å": "Ag 0.00 0.00 -0.59; Si -2.33 0.50 0.03; Ti 1.71 -1.91 -0.38; Si 0.22 1.66 -2.55; Ti -1.59 -2.11 -0.79; Ti -0.69 2.59 -0.42; Ti 2.37 1.25 -0.85; Ti 0.88 -0.88 -3.16; Ti -2.10 0.48 -2.67"}}, {"site_under_the_outermost_atoms_Å": 3.4, "the_guest_lies": "in the site", "formation_energy_eV": {"rev-vdW-DF2": 2.55, "RPBE": 2.57, "BEEF-vdW": 2.86, "r²SCAN+rVV10": 2.73, "range": "0.31 eV, 12% of their mean size", "signs": "agree"}, "energy_over_that_at_5.0_Å_eV": {"rev-vdW-DF2": 0.11, "RPBE": 0.11, "BEEF-vdW": 0.13, "r²SCAN+rVV10": 0.12, "range": "0.02 eV, 17% of their mean size", "signs": "agree"}, "in_rev-vdW-DF2": {"move_off_the_site_Å": 0.05, "height_over_the_clean_face's_outermost_atoms_Å": -3.31, "nearest_neighbours_Å": {"Si": [2.42, 2.43], "Ti": [2.64, 2.65, 2.65, 2.67, 2.68, 2.83, 2.86]}, "bader_charge_e": -1.28, "largest_move_of_a_film_atom_Å": 0.16, "it_and_its_neighbours_Å": "Ag 0.00 0.00 -3.31; Si -0.91 -2.10 -2.52; Si 1.55 -0.92 -4.95; Ti -0.06 -0.16 -0.68; Ti -0.14 1.16 -5.69; Ti -0.61 2.47 -2.58; Ti 2.45 1.05 -3.14; Ti -2.67 -0.09 -3.09; Ti 1.72 -2.14 -2.63; Ti -0.79 -2.05 -5.14"}}, {"site_under_the_outermost_atoms_Å": 5.0, "the_guest_lies": "in the site", "formation_energy_eV": {"rev-vdW-DF2": 2.44, "RPBE": 2.46, "BEEF-vdW": 2.73, "r²SCAN+rVV10": 2.61, "range": "0.29 eV, 11% of their mean size", "signs": "agree"}, "in_rev-vdW-DF2": {"move_off_the_site_Å": 0.07, "height_over_the_clean_face's_outermost_atoms_Å": -4.92, "nearest_neighbours_Å": {"Si": [2.43, 2.44], "Ti": [2.64, 2.66, 2.68, 2.68, 2.7, 2.84, 2.84]}, "bader_charge_e": -1.22, "largest_move_of_a_film_atom_Å": 0.16, "it_and_its_neighbours_Å": "Ag 0.00 0.00 -4.92; Si -0.16 -1.82 -3.32; Si 2.23 -0.56 -5.74; Ti -1.68 1.91 -5.65; Ti 1.64 2.08 -5.16; Ti -2.31 -1.35 -5.11; Ti -0.88 0.77 -2.51; Ti 0.18 -0.09 -7.61; Ti 0.70 -2.66 -5.61; Ti 2.10 -0.55 -3.09"}}], "run_times": ["rev-vdW-DF2 single points on a crystal at several volumes in VASP, 3 runs (1 to 8 atoms): 347 to 549 s each on 16 vCPUs (AMD EPYC, Intel Xeon).", "RPBE single points on a crystal at several volumes in VASP, 3 runs (1 to 8 atoms): 23 to 211 s each on 16 vCPUs (AMD EPYC, Intel Xeon).", "BEEF-vdW single points on a crystal at several volumes in VASP, 3 runs (1 to 8 atoms): 395 to 566 s each on 16 vCPUs (AMD EPYC, Intel Xeon).", "r²SCAN+rVV10 single points on a crystal at several volumes in VASP, 3 runs (1 to 8 atoms): 118 to 863 s each on 16 vCPUs (AMD EPYC).", "a search with the learned potential PET-MAD, 5 runs (80 atoms): 46 to 107 s each on 16 vCPUs (AMD EPYC, Intel Xeon).", "rev-vdW-DF2 relaxation of a slab in VASP, with the learned potential PET-MAD choosing the steps, 7 runs (80 atoms): 752 to 1,284 s each on 16 vCPUs (AMD EPYC, Intel Xeon).", "rev-vdW-DF2 single point on a slab in VASP, with Bader's charges by critic2, 6 runs (80 atoms): 952 to 4,116 s each on 16 vCPUs (AMD EPYC, Intel Xeon).", "RPBE, BEEF-vdW and r²SCAN+rVV10 single points on a slab in VASP, 5 runs (80 atoms): 5,898 to 9,938 s each on 16 vCPUs (AMD EPYC, Intel Xeon).", "rev-vdW-DF2 test for spin in VASP, 5 runs (80 atoms): 1,394 to 5,278 s each on 16 vCPUs (AMD EPYC)."]}